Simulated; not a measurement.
{"formula": "Li3Pa3Se8", "space_group": "R-3m", "property": "band gap", "method": {"name": "HSE06, without phonons or spin–orbit coupling", "program": "dft", "known_error": "We have no test on such magnets, and in our tests on four magnetic dioxides of actinides HSE06 missed the measured gap by 0.3 eV on average."}, "notes": ["The least direct gap is taken within one spin.", "HSE06's band edges were sought on its k-mesh, at points where the ground state's bands lie at or near their edges, and where its own levels pointed to a narrower gap. So a place that symmetry doesn't fix is usually taken from those bands, and is only rough.", "HSE06 with spin–orbit coupling isn't set up here for magnets.", "Spin–orbit coupling, which is left out, splits a partly filled f shell, and may change this gap markedly.", "Coordinates of k are in the reciprocal axes of the conventional cell.", "The remaining notes are on the crystal's structure and ground state.", "Few compounds of Pa have been made, so a missing competing phase is likelier than usual.", "A partly filled 5f shell has several states in r²SCAN, and a calculation can end in one that is up to 0.1 eV per atom above the lowest, with another gap and another ranking of the magnetic orders.", "r²SCAN puts the filled 5f levels of protactinium too high and the empty ones too low, which can close a gap, and then makes its magnetic order unreliable.", "r²SCAN+rVV10 can give a metal moments that are too large, or that the real one lacks, and can choose the wrong order."], "caution": "The crystal's structure or ground state is in some doubt; see the notes after the results.", "structure": {"cell": {"a": 8.358, "c": 18.944}, "sites": [["Li", "3a", 0, 0, 0], ["Li", "6c", 0, 0, 0.3914], ["Pa", "9d", 0.5, 0, 0.5], ["Se", "6c", 0, 0, 0.2499], ["Se", "18h", 0.1575, 0.8425, 0.0859]], "relaxed_in": "r²SCAN+rVV10", "starting_structure": "a calculated one from the Alexandria database"}, "values": {"band_gap_eV": 0.24, "gap_type": "indirect", "valence_top_at": "zone-boundary point k = (0, 0.5, 1)", "conduction_bottom_at": "near k = (0.25, 0.25, 0)", "least_direct_gap_eV": 0.33, "least_direct_gap_at": "zone-boundary point k = (0, 0.5, 1)", "band_gap_with_spin_orbit_eV": null, "sizes_of_the_largest_moments_within_atomic_spheres_μB": {"Pa": 0.85}}, "ground_state": {"method": "r²SCAN+rVV10", "program": "dft", "energy_above_hull_meV_per_atom": 62, "band_gap_eV": 0.0, "band_gap_with_spin_orbit_eV": 0.0, "magnetic_order": "ferromagnetic", "kind_of_order_is_decided_in_this_method": false}, "notes_on_the_results": {"notes": ["Both edges belong to the majority spin.", "The remaining notes are on the crystal's structure and ground state.", "The ground state's moments on protactinium are the spins alone, without the orbital moments that spin–orbit coupling brings. The real moments on protactinium, and their order, may be quite different, or they may vanish.", "The magnetic order is undecided, since the lowest states are too close to rank with confidence.", "A distortion to a lower symmetry strains the crystal by up to 1.1% and shifts atoms by up to 0.04 Å, which is averaged out in the structure that is given.", "Spin–orbit coupling takes the ground state's density of states at the Fermi level from 0.27 to 0.65 per eV per atom. So large a change may come from a sharp peak, and is then unreliable."]}, "run_times": {"this_property": ["HSE06 single point with band energies, 2 runs (14 atoms, 48 k-points, spin-polarised): 30 min (bands at 7 k-points) and 36 min (bands at 8 k-points) on 16 vCPUs (Intel Xeon).", "HSE06 single point with band energies (14 atoms, 48 k-points, bands at 8 k-points, spin-polarised): 57 min on 32 vCPUs (Intel Xeon).", "PBEsol+U single point, 2 runs (14 atoms, 9 k-points, spin-polarised): 36 to 80 s each on 4 vCPUs (Intel Xeon).", "PBEsol+U search for the lowest filling of the orbitals (14 atoms, 9 k-points, spin-polarised, light settings): 75 s on 4 vCPUs (Intel Xeon).", "Together these used 48 vCPU-hours."]}}